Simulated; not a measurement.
{"formula": "BaPdS2", "space_group": "Cmcm", "property": "vacancy", "of": {"defect": "S vacancy", "charge": 0}, "method": {"name": "r²SCAN+rVV10 supercell, relaxed in a fixed cell", "program": "dft", "known_error": "In 25 pure metals the vacancy's energy was 0.3 eV from the measured one on average and up to 1.1 eV off, and five vacancies other than O's in compounds with a gap were 0.2 to 1.1 eV too low; no alloy or metallic compound was checked, and of magnetic compounds only two oxides, whose O vacancies were 0.3 and 0.9 eV too high."}, "notes": ["It is in a supercell of 64 atoms that repeats every 12.6 Å.", "In the compound the chemical potential of S is at most its element's, and wherever it is lower, the vacancy costs less by as much.", "Only the neutral defect was calculated, though in a crystal with a gap a charged one may cost less."], "caution": "The crystal's structure or ground state is in some doubt; see the notes after the results.", "structure": {"cell": {"a": 6.782, "b": 10.663, "c": 5.6}, "sites": [["Ba", "4c", 0, 0.3496, 0.25], ["Pd", "4a", 0, 0, 0], ["S", "8g", 0.2374, 0.0965, 0.25]], "relaxed_in": "r²SCAN+rVV10", "starting_structure": "a calculated one from the Materials Project"}, "values": {"formation_energy_with_its_atom_put_in_its_element_eV": 2.24, "the_same_with_no_atom_moved_eV": 2.68, "element_as": "orthorhombic S₈ (space group Fddd)", "change_of_net_moment_muB": 0.0}, "ground_state": {"method": "r²SCAN+rVV10", "program": "dft", "energy_above_hull_meV_per_atom": 15, "magnetic_order": "none"}, "notes_on_the_results": {"notes": ["Relaxing moves the nearest atoms: 2 Pd by 0.08 Å outwards.", "The crystal's gap in r²SCAN+rVV10 is 0.32 eV, and the vacancy leaves no level deep in it, and no free electrons or holes. Its filled levels lie in the valence band or near it, so any electrons that it frees lie that low, which doesn't rule out a deep donor.", "A learned potential (PET-OMat) gave DFT its first guess, and found no other low minimum by pushing the atoms around this vacancy. From the undistorted crystal, DFT reached the same energy.", "The remaining notes are on the crystal's structure and ground state.", "In r²SCAN+rVV10, a gap as narrow as this crystal's is often half the real one, or less."]}, "run_times": {"this_property": ["The learned potential PET-OMat, relaxations of a supercell with a vacancy (63 atoms, 1 defect position): 32 s on 16 vCPUs (AMD EPYC).", "r²SCAN+rVV10 relaxation in a fixed cell, 3 runs (9 k-points): from 49 s (63 atoms, 5 steps) to 58 s (64 atoms, 5 steps) on 16 vCPUs (AMD EPYC), summing to 2.6 min.", "r²SCAN+rVV10 single point, 6 runs (63 atoms): from 32 s (9 k-points) to 59 s (9 k-points, spin-polarised) on 16 vCPUs (AMD EPYC), summing to 5.0 min.", "r²SCAN+rVV10 single point, 2 runs (8 atoms): 8 s (72 k-points) and 14 s (216 k-points) on 4 vCPUs (AMD EPYC).", "Together these used 2.2 vCPU-hours.", "Its runs, timed or not, include those on the perfect crystal, but not any shared ones behind its element's energy."]}}